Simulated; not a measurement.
{"material": "NbNi₃ on AlGaN₂(10-10)", "family": "contacts to nitride semiconductors", "design": {"semiconductor": "AlGaN2", "face": "(10-10)", "contact": "NbNi3"}, "name": "NbNi₃ on AlGaN₂(10-10)", "semiconductor": "AlGaN2", "semiconductor_face": "(10-10)", "contact": "NbNi3", "contact_structure": "relaxed from COD 1522733", "contact_space_group": "Pmmn", "spin": "none, so any magnetic order is left out", "terminating_element": null, "segregated_element": null, "method": "Periodic cells of alternating semiconductor and contact, each with two interfaces and its own orientation of the contact, which takes the strain. The learned potential PET-MAD chose each cell's endings and arrangement. Our DFT code then relaxed all but the semiconductor's middle in r²SCAN (PAW, 480 eV). A barrier joins r²SCAN's Fermi level to the bulk's HSE06 band edges through the electrostatic potential in that middle, with spin–orbit coupling in the valence edge. It is the named face's, and the interface energy is the mean of that face's and the opposite one's. The interface energy is against the bulk semiconductor and the strained contact, whose strain energy is the learned potential's, at the chemical potentials given, which are in the middle of any range that is left free, and against the pure element for any added atoms. That with no reservoir has each cell at the potentials that favour it least, of those that the two crystals allow with the difference between the two mixed elements held as given. A relaxation has settled once its forces are under 0.12 eV/Å and the next step promises under 0.03 eV, or once they are under 0.35 eV/Å and two steps have gained under 0.03 eV.", "check_against_measurements": {"summary": "This method failed its comparison with measurements on such contacts. Against published electron barriers of 13 contacts on GaN and AlN, it was 1.16 eV off (root mean square), though studies of n-type and p-type layers differ by more than that among themselves. Within one study, the difference between two contacts was 1.00 eV off, which is worse than the 0.42 eV of predicting none. AlGaN₂, BN, most compounds and interface energies are unchecked. That comparison came before the search was made to favour stoichiometric faces, and a rerun of most of its cases was still worse than predicting none. The calculated gaps of GaN and AlN are 3.15 and 5.61 eV, against a measured 3.43 (Liu et al., MRS Proceedings) and 6.02 (Physical Review B 82, 075208, 2010). So these values are this method's, and aren't known to be a real contact's.", "properties": {}}, "notes": ["this face is nonpolar, but the ordered crystal's two sides differ, so the barrier is one side's, and is rough, as the potential's slope in the semiconductor's middle is followed in a straight line to the face", "every interface is clean and at 0 K; the search lets the outer 3 to 4 Å of each crystal mix, which for a reactive metal can take up most or all of the contact, as that may be only 11 Å thick", "the search is short and can miss the lowest arrangement, and the barriers have no image lowering or band bending", "the k-mesh is shifted to leave out the zone's centre, so states at a band's very edge aren't sampled; a negative barrier means that the Fermi level lies in the band, and its size is rough", "VASP supplied the band edges' small steps from the k-mesh to the true extrema, and the spin–orbit shift", "the two mixed elements' chemical potentials differ as the energies of formation of AlN and GaN do, or as nearly as the contact allows", "in choosing the cells, any more or less N than a stoichiometric face has was priced at whichever end of the semiconductor's range of chemical potentials favours it least", "AlGaN₂ is an ordered crystal, which stands for the alloy with equal parts"], "caution": "Some of these results are doubtful; see the notes after them.", "electron_barrier_eV": 1.97, "hole_barrier_eV": 2.21, "hse06_band_gap_eV": 4.18, "interface_energy_J_per_m2": 1.62, "interface_energy_with_no_reservoir_J_per_m2": 1.7, "values_are": "means over the cells", "cells_without_a_result": 0, "barrier_standard_error_eV": 0.16, "barrier_standard_error_is": "from the 0.27 eV by which such a contact's cells usually scatter", "chemical_potentials_against_the_elements_eV": {"Al": -2.6, "Ga": -0.65, "N": -0.65, "Nb": -0.56, "Ni": -0.19}, "cells": [{"contact_face": "(101)", "contact_strains_percent": [1.9, 0.7], "area_angstrom2": 32.1, "formula": "Al16Ga18N34Nb10Ni26", "electron_barrier_eV": 1.87, "hole_barrier_eV": 2.31, "interface_energy_J_per_m2": 1.54, "rough_electron_barrier_at_the_opposite_face_eV": 1.98, "k_mesh": [6, 4, 1], "largest_force_eV_per_angstrom": 0.061, "relaxation_settled": true, "thickest_mixed_layer_angstrom": 1.7, "contact_atoms": 36, "contact_atoms_over_3.6_angstrom_from_the_semiconductors": 23, "structure_from_the_learned_potential": {"lattice_angstrom": [[0.0, 5.098, 0.0], [-6.291, 0.0, 0.0], [1.102, -0.153, 37.659]], "species": ["Nb", "Ni", "Ni", "Ni", "Ni", "Ni", "Ni", "Ga", "Nb", "Nb", "Ga", "N", "N", "Ni", "N", "Al", "Al", "N", "Ga", "N", "N", "Ga", "Al", "N", "Al", "N", "Ga", "N", "Ga", "N", "Al", "N", "Al", "N", "Ga", "N", "Ga", "N", "Al", "N", "Al", "N", "Ga", "N", "Ga", "N", "Al", "N", "Al", "N", "Ga", "N", "Ga", "N", "Al", "N", "Al", "N", "Ga", "N", "Ga", "N", "Al", "Al", "N", "N", "N", "N", "Ga", "Ga", "Al", "Al", "N", "N", "N", "N", "Ga", "Ga", "Nb", "Nb", "Ni", "Ni", "Ni", "Ni", "Ni", "Ni", "Nb", "Ni", "Ni", "Nb", "Ni", "Ni", "Ni", "Ni", "Nb", "Ni", "Ni", "Nb", "Ni", "Ni", "Ni", "Ni", "Nb", "Ni"], "cartesian_positions_angstrom": [[-3.347, 3.148, -14.845], [-3.281, 0.599, -14.715], [-1.333, 4.468, -13.78], [-1.309, 1.788, -13.772], [-5.0, 1.847, -13.326], [-5.011, 4.405, -13.32], [-2.998, 3.098, -12.386], [-0.415, 3.172, -12.073], [-3.114, 0.478, -11.892], [-6.289, 0.624, -11.465], [-4.366, 2.727, -10.499], [-1.683, 0.501, -10.407], [-4.658, 0.657, -10.377], [-1.816, 2.391, -10.306], [-4.703, 3.235, -8.671], [-4.704, 5.119, -8.578], [-1.597, 5.07, -8.582], [-1.584, 3.213, -8.61], [-0.004, 2.546, -7.763], [-0.004, 0.581, -7.73], [-3.149, 0.585, -7.688], [-3.137, 2.544, -7.702], [-6.29, 0.007, -5.896], [-6.284, 3.207, -5.93], [-3.146, 0.006, -5.875], [-3.15, 3.213, -5.899], [-1.573, 2.55, -4.994], [-1.573, 0.584, -4.994], [-4.718, 2.55, -4.994], [-4.718, 0.584, -4.994], [-4.718, 0.012, -3.178], [-4.718, 3.217, -3.178], [-1.573, 0.012, -3.178], [-1.573, 3.217, -3.178], [-6.291, 2.55, -2.27], [-6.291, 0.584, -2.27], [-3.145, 2.55, -2.27], [-3.145, 0.584, -2.27], [-3.145, 0.012, -0.454], [-3.145, 3.217, -0.454], [-6.291, 0.012, -0.454], [-6.291, 3.217, -0.454], [-4.718, 2.55, 0.454], [-4.718, 0.584, 0.454], [-1.573, 2.55, 0.454], [-1.573, 0.584, 0.454], [-1.573, 0.012, 2.27], [-1.573, 3.217, 2.27], [-4.718, 0.012, 2.27], [-4.718, 3.217, 2.27], [-3.145, 2.55, 3.178], [-3.145, 0.584, 3.178], [-6.291, 2.55, 3.178], [-6.291, 0.584, 3.178], [-6.291, 0.012, 4.994], [-6.291, 3.217, 4.994], [-3.145, 0.012, 4.994], [-3.145, 3.217, 4.994], [-1.574, 2.554, 5.902], [-1.574, 0.588, 5.906], [-4.716, 2.552, 5.896], [-4.718, 0.588, 5.901], [-4.715, 5.11, 7.698], [-1.574, 5.11, 7.706], [-4.713, 3.218, 7.722], [-1.578, 3.215, 7.736], [-6.286, 0.59, 8.609], [-3.149, 0.588, 8.622], [-6.283, 2.552, 8.62], [-3.153, 2.552, 8.641], [-6.284, 5.109, 10.391], [-3.146, 5.11, 10.408], [-6.274, 3.228, 10.435], [-3.165, 3.225, 10.48], [-1.571, 0.61, 11.267], [-4.715, 0.602, 11.321], [-1.569, 2.653, 11.407], [-4.739, 2.68, 11.515], [-1.351, 0.435, 13.268], [-4.815, 0.393, 13.307], [-0.999, 3.013, 13.634], [-4.874, 2.985, 13.902], [-2.916, 1.749, 14.657], [-2.914, 4.221, 14.668], [-0.092, 1.667, 15.328], [-0.089, 4.296, 15.349], [-4.34, 0.445, 16.351], [-4.454, 2.99, 16.363], [-1.747, 0.439, 16.64], [-1.88, 2.986, 16.793], [-6.091, 1.722, 17.788], [-6.089, 4.258, 17.796], [-3.5, 1.736, 18.346], [-3.5, 4.244, 18.345], [-1.418, 0.442, 19.264], [-1.507, 2.991, 19.37], [-5.125, 0.441, 19.764], [-5.223, 2.989, 19.885], [-3.124, 1.687, 20.818], [-3.125, 4.289, 20.818], [-0.584, 1.703, 21.38], [-0.584, 4.274, 21.382], [-4.779, 0.432, 22.329], [-4.932, 2.979, 22.426]]}, "structure_relaxed_in_r2scan": {"lattice_angstrom": [[0.0, 5.098, 0.0], [-6.291, 0.0, 0.0], [1.094, -0.201, 37.638]], "species": ["Nb", "Ni", "Ni", "Ni", "Ni", "Ni", "Ni", "Ga", "Nb", "Nb", "Ga", "N", "N", "Ni", "N", "Al", "Al", "N", "Ga", "N", "N", "Ga", "Al", "N", "Al", "N", "Ga", "N", "Ga", "N", "Al", "N", "Al", "N", "Ga", "N", "Ga", "N", "Al", "N", "Al", "N", "Ga", "N", "Ga", "N", "Al", "N", "Al", "N", "Ga", "N", "Ga", "N", "Al", "N", "Al", "N", "Ga", "N", "Ga", "N", "Al", "Al", "N", "N", "N", "N", "Ga", "Ga", "Al", "Al", "N", "N", "N", "N", "Ga", "Ga", "Nb", "Nb", "Ni", "Ni", "Ni", "Ni", "Ni", "Ni", "Nb", "Ni", "Ni", "Nb", "Ni", "Ni", "Ni", "Ni", "Nb", "Ni", "Ni", "Nb", "Ni", "Ni", "Ni", "Ni", "Nb", "Ni"], "cartesian_positions_angstrom": [[-3.342, 3.205, -14.832], [-3.282, 0.659, -14.658], [-1.321, 4.515, -13.752], [-1.299, 1.846, -13.749], [-4.994, 1.9, -13.287], [-5.01, 4.441, -13.307], [-3.002, 3.157, -12.362], [-0.384, 3.222, -12.066], [-3.099, 0.475, -11.846], [-6.29, 0.686, -11.436], [-4.371, 2.726, -10.512], [-1.664, 0.573, -10.373], [-4.652, 0.632, -10.372], [-1.811, 2.464, -10.373], [-4.708, 3.222, -8.673], [-4.707, 5.103, -8.575], [-1.593, 5.062, -8.576], [-1.587, 3.208, -8.595], [-0.009, 2.541, -7.769], [-0.001, 0.578, -7.722], [-3.151, 0.584, -7.688], [-3.139, 2.541, -7.713], [-6.29, 0.003, -5.9], [-6.284, 3.203, -5.924], [-3.147, 0.005, -5.882], [-3.152, 3.211, -5.897], [-1.573, 2.55, -4.994], [-1.573, 0.584, -4.994], [-4.718, 2.55, -4.994], [-4.718, 0.584, -4.994], [-4.718, 0.012, -3.178], [-4.718, 3.217, -3.178], [-1.573, 0.012, -3.178], [-1.573, 3.217, -3.178], [-6.291, 2.55, -2.27], [-6.291, 0.584, -2.27], [-3.145, 2.55, -2.27], [-3.145, 0.584, -2.27], [-3.145, 0.012, -0.454], [-3.145, 3.217, -0.454], [-6.291, 0.012, -0.454], [-6.291, 3.217, -0.454], [-4.718, 2.55, 0.454], [-4.718, 0.584, 0.454], [-1.573, 2.55, 0.454], [-1.573, 0.584, 0.454], [-1.573, 0.012, 2.27], [-1.573, 3.217, 2.27], [-4.718, 0.012, 2.27], [-4.718, 3.217, 2.27], [-3.145, 2.55, 3.178], [-3.145, 0.584, 3.178], [-6.291, 2.55, 3.178], [-6.291, 0.584, 3.178], [-6.291, 0.012, 4.994], [-6.291, 3.217, 4.994], [-3.145, 0.012, 4.994], [-3.145, 3.217, 4.994], [-1.574, 2.553, 5.906], [-1.573, 0.589, 5.901], [-4.715, 2.551, 5.899], [-4.715, 0.589, 5.897], [-4.702, 5.107, 7.703], [-1.565, 5.108, 7.71], [-4.698, 3.214, 7.716], [-1.568, 3.213, 7.73], [-6.274, 0.591, 8.598], [-3.137, 0.587, 8.624], [-6.271, 2.55, 8.621], [-3.141, 2.55, 8.652], [-6.266, 5.108, 10.389], [-3.12, 5.11, 10.428], [-6.252, 3.228, 10.418], [-3.143, 3.223, 10.477], [-1.538, 0.61, 11.271], [-4.7, 0.602, 11.314], [-1.54, 2.655, 11.413], [-4.72, 2.688, 11.513], [-1.326, 0.442, 13.284], [-4.814, 0.4, 13.299], [-1.113, 3.021, 13.656], [-4.948, 2.991, 13.876], [-2.956, 1.754, 14.667], [-2.958, 4.243, 14.677], [-0.134, 1.702, 15.35], [-0.131, 4.3, 15.365], [-4.398, 0.46, 16.363], [-4.516, 3.006, 16.346], [-1.804, 0.45, 16.629], [-1.929, 3.001, 16.82], [-6.133, 1.746, 17.806], [-6.131, 4.264, 17.812], [-3.553, 1.741, 18.347], [-3.552, 4.265, 18.347], [-1.457, 0.455, 19.254], [-1.54, 3.001, 19.378], [-5.161, 0.453, 19.775], [-5.26, 3.001, 19.898], [-3.144, 1.707, 20.828], [-3.139, 4.291, 20.83], [-0.594, 1.703, 21.383], [-0.592, 4.293, 21.388], [-4.784, 0.441, 22.324], [-4.938, 2.982, 22.442]]}}, {"contact_face": "(001)", "contact_strains_percent": [0.7, -0.5], "area_angstrom2": 64.1, "formula": "Al36Ga40N76Nb19Ni54", "electron_barrier_eV": 2.07, "hole_barrier_eV": 2.11, "interface_energy_J_per_m2": 1.71, "rough_electron_barrier_at_the_opposite_face_eV": 1.68, "k_mesh": [6, 2, 1], "largest_force_eV_per_angstrom": 0.059, "relaxation_settled": true, "thickest_mixed_layer_angstrom": 0.0, "contact_atoms": 73, "contact_atoms_over_3.6_angstrom_from_the_semiconductors": 49, "structure_from_the_learned_potential": {"lattice_angstrom": [[0.0, 5.098, 0.0], [-12.582, 0.0, 0.0], [-4.728, 2.495, 40.352]], "species": ["Ni", "Nb", "Nb", "Nb", "Ni", "Ni", "Ni", "Ni", "Ni", "Ni", "Ni", "Ni", "Ni", "Ni", "Ni", "Ni", "Ni", "Ni", "Ni", "Ni", "Ni", "Nb", "Nb", "Nb", "Nb", "Ga", "Ga", "N", "N", "Ga", "Ga", "N", "N", "N", "N", "Al", "Al", "N", "N", "Al", "Al", "Ga", "N", "Ga", "Ga", "N", "N", "N", "Ga", "N", "Al", "N", "N", "Al", "Al", "Al", "N", "N", "N", "N", "Ga", "Ga", "N", "Ga", "Ga", "Al", "N", "Al", "N", "Al", "N", "Al", "N", "Ga", "N", "Ga", "N", "Ga", "N", "Ga", "N", "Al", "N", "Al", "N", "Al", "N", "Al", "N", "Ga", "N", "Ga", "N", "Ga", "N", "Ga", "N", "Al", "N", "Al", "N", "Al", "N", "Al", "N", "Ga", "N", "Ga", "N", "Ga", "N", "Ga", "N", "Al", "N", "Al", "N", "Al", "N", "Al", "N", "Ga", "N", "Ga", "N", "Ga", "N", "Ga", "N", "Al", "N", "Al", "N", "Al", "N", "Al", "N", "Ga", "N", "Ga", "N", "Ga", "N", "Ga", "N", "Al", "Al", "Al", "Al", "N", "N", "N", "N", "N", "Ga", "N", "N", "N", "Ga", "Ga", "Ga", "Al", "N", "Al", "Al", "Al", "N", "N", "N", "N", "N", "N", "N", "Ga", "Ga", "Ga", "Ga", "Nb", "Nb", "Nb", "Ni", "Ni", "Ni", "Ni", "Ni", "Ni", "Ni", "Ni", "Ni", "Ni", "Ni", "Ni", "Ni", "Ni", "Ni", "Ni", "Ni", "Ni", "Nb", "Nb", "Nb", "Nb", "Nb", "Nb", "Ni", "Ni", "Ni", "Ni", "Ni", "Ni", "Ni", "Ni", "Ni", "Ni", "Ni", "Ni", "Ni", "Ni", "Ni", "Ni", "Ni", "Ni", "Nb", "Nb", "Nb"], "cartesian_positions_angstrom": [[-1.567, 0.626, -18.202], [-10.024, 3.106, -18.12], [-5.674, 3.107, -18.114], [-1.567, 3.174, -18.04], [-9.981, 0.554, -17.943], [-5.725, 0.554, -17.938], [-7.855, 1.8, -17.301], [-7.856, 4.41, -17.299], [-12.086, 4.41, -17.054], [-3.61, 4.419, -17.02], [-12.131, 1.792, -17.017], [-3.576, 1.794, -17.005], [-1.529, 0.361, -15.979], [-9.801, 1.863, -15.933], [-5.918, 1.859, -15.929], [-9.78, 4.322, -15.91], [-5.943, 4.322, -15.906], [-1.567, 2.798, -15.624], [-7.861, 3.095, -15.119], [-11.602, 3.133, -14.964], [-4.128, 3.131, -14.955], [-7.867, 0.547, -14.543], [-11.168, 0.541, -14.388], [-4.571, 0.54, -14.37], [-1.576, 4.742, -13.931], [-9.568, 2.866, -13.469], [-6.162, 2.87, -13.465], [-9.506, 0.622, -13.235], [-6.228, 0.621, -13.227], [-0.193, 2.544, -13.088], [-2.958, 2.549, -13.082], [-0.052, 0.562, -12.962], [-3.095, 0.566, -12.96], [-9.464, 3.237, -11.514], [-6.265, 3.237, -11.509], [-9.446, 5.13, -11.4], [-6.281, 5.13, -11.394], [-0.017, 3.176, -11.265], [-3.129, 3.178, -11.26], [-12.574, 5.058, -11.181], [-3.151, 5.06, -11.178], [-7.865, 2.569, -10.594], [-7.865, 0.6, -10.522], [-10.968, 2.537, -10.464], [-4.761, 2.537, -10.461], [-10.974, 0.577, -10.421], [-4.752, 0.577, -10.418], [-1.572, 0.553, -10.334], [-1.572, 2.505, -10.328], [-7.864, 3.212, -8.741], [-7.864, 5.114, -8.671], [-10.991, 3.206, -8.65], [-4.737, 3.206, -8.648], [-10.982, 5.1, -8.597], [-4.744, 5.1, -8.595], [-1.572, 5.086, -8.528], [-1.573, 3.2, -8.556], [-6.316, 0.585, -7.729], [-9.412, 0.585, -7.73], [-3.168, 0.575, -7.698], [-6.318, 2.55, -7.743], [-9.41, 2.55, -7.743], [-12.558, 0.575, -7.698], [-3.173, 2.538, -7.696], [-12.554, 2.538, -7.697], [-6.297, 0.01, -5.901], [-6.297, 3.21, -5.926], [-3.151, 0.006, -5.879], [-3.151, 3.212, -5.897], [-12.575, 0.006, -5.879], [-12.576, 3.212, -5.897], [-9.429, 0.011, -5.901], [-9.431, 3.21, -5.926], [-7.864, 2.55, -4.994], [-7.864, 0.584, -4.994], [-4.718, 2.55, -4.994], [-4.718, 0.584, -4.994], [-1.573, 2.55, -4.994], [-1.573, 0.584, -4.994], [-11.009, 2.55, -4.994], [-11.009, 0.584, -4.994], [-4.718, 0.012, -3.178], [-4.718, 3.217, -3.178], [-1.573, 0.012, -3.178], [-1.573, 3.217, -3.178], [-11.009, 0.012, -3.178], [-11.009, 3.217, -3.178], [-7.864, 0.012, -3.178], [-7.864, 3.217, -3.178], [-6.291, 2.55, -2.27], [-6.291, 0.584, -2.27], [-3.145, 2.55, -2.27], [-3.145, 0.584, -2.27], [-12.582, 2.55, -2.27], [-12.582, 0.584, -2.27], [-9.436, 2.55, -2.27], [-9.436, 0.584, -2.27], [-3.145, 0.012, -0.454], [-3.145, 3.217, -0.454], [-12.582, 0.012, -0.454], [-12.582, 3.217, -0.454], [-9.436, 0.012, -0.454], [-9.436, 3.217, -0.454], [-6.291, 0.012, -0.454], [-6.291, 3.217, -0.454], [-4.718, 2.55, 0.454], [-4.718, 0.584, 0.454], [-1.573, 2.55, 0.454], [-1.573, 0.584, 0.454], [-11.009, 2.55, 0.454], [-11.009, 0.584, 0.454], [-7.864, 2.55, 0.454], [-7.864, 0.584, 0.454], [-1.573, 0.012, 2.27], [-1.573, 3.217, 2.27], [-11.009, 0.012, 2.27], [-11.009, 3.217, 2.27], [-7.864, 0.012, 2.27], [-7.864, 3.217, 2.27], [-4.718, 0.012, 2.27], [-4.718, 3.217, 2.27], [-3.145, 2.55, 3.178], [-3.145, 0.584, 3.178], [-12.582, 2.55, 3.178], [-12.582, 0.584, 3.178], [-9.436, 2.55, 3.178], [-9.436, 0.584, 3.178], [-6.291, 2.55, 3.178], [-6.291, 0.584, 3.178], [-12.582, 0.012, 4.994], [-12.582, 3.217, 4.994], [-9.436, 0.012, 4.994], [-9.436, 3.217, 4.994], [-6.291, 0.012, 4.994], [-6.291, 3.217, 4.994], [-3.145, 0.012, 4.994], [-3.145, 3.217, 4.994], [-1.574, 2.557, 5.911], [-1.574, 0.588, 5.92], [-11.007, 2.557, 5.911], [-11.008, 0.588, 5.92], [-7.865, 2.55, 5.887], [-7.868, 0.59, 5.883], [-4.716, 2.55, 5.887], [-4.714, 0.59, 5.883], [-7.872, 5.105, 7.671], [-4.708, 5.105, 7.671], [-11.0, 5.116, 7.735], [-1.58, 5.116, 7.735], [-7.867, 3.217, 7.707], [-4.714, 3.217, 7.707], [-11.0, 3.217, 7.751], [-1.581, 3.217, 7.751], [-6.291, 0.591, 8.527], [-6.29, 2.542, 8.59], [-9.407, 0.588, 8.638], [-3.174, 0.588, 8.638], [-12.581, 0.593, 8.652], [0.0, 2.559, 8.641], [-9.412, 2.554, 8.645], [-3.168, 2.554, 8.646], [-6.291, 5.083, 10.271], [-6.29, 3.223, 10.396], [-9.323, 5.117, 10.441], [-3.256, 5.117, 10.441], [-12.58, 5.13, 10.455], [-12.581, 3.239, 10.481], [-9.377, 3.23, 10.481], [-3.203, 3.23, 10.481], [-10.945, 0.617, 11.285], [-1.634, 0.617, 11.286], [-4.85, 0.603, 11.34], [-7.732, 0.604, 11.344], [-10.99, 2.659, 11.408], [-1.59, 2.659, 11.41], [-4.762, 2.61, 11.481], [-7.818, 2.608, 11.481], [-6.284, 0.523, 13.012], [-10.593, 0.503, 13.277], [-1.988, 0.503, 13.277], [-6.287, 3.077, 13.443], [-10.49, 3.075, 13.65], [-2.08, 3.076, 13.65], [-4.171, 1.824, 14.022], [-8.405, 1.823, 14.022], [-8.4, 4.307, 14.032], [-4.176, 4.308, 14.034], [-12.58, 1.825, 14.148], [-12.58, 4.313, 14.156], [-6.289, 4.404, 15.445], [-6.291, 1.744, 15.447], [-10.487, 1.77, 15.623], [-2.096, 1.771, 15.624], [-10.487, 4.359, 15.633], [-2.093, 4.359, 15.634], [-8.386, 0.522, 16.149], [-4.195, 0.524, 16.151], [-12.582, 0.519, 16.266], [-8.374, 3.072, 16.314], [-4.211, 3.073, 16.317], [-12.584, 3.066, 16.432], [-10.464, 0.521, 17.816], [-2.118, 0.522, 17.816], [-6.292, 0.531, 17.702], [-10.463, 3.068, 17.916], [-2.118, 3.069, 17.915], [-6.291, 3.079, 17.838], [-8.368, 1.822, 18.586], [-12.58, 1.793, 18.623], [-4.213, 1.821, 18.588], [-8.367, 4.324, 18.587], [-12.58, 4.338, 18.623], [-4.213, 4.327, 18.588], [-10.466, 1.784, 20.061], [-2.115, 1.784, 20.059], [-6.293, 1.795, 19.999], [-10.464, 4.345, 20.059], [-2.113, 4.346, 20.057], [-6.291, 4.386, 19.995], [-8.35, 0.526, 20.729], [-12.577, 0.512, 20.787], [-4.232, 0.528, 20.741], [-8.394, 3.074, 20.928], [-12.583, 3.061, 20.869], [-4.192, 3.076, 20.921]]}, "structure_relaxed_in_r2scan": {"lattice_angstrom": [[0.0, 5.098, 0.0], [-12.582, 0.0, 0.0], [-4.725, 2.475, 40.335]], "species": ["Ni", "Nb", "Nb", "Nb", "Ni", "Ni", "Ni", "Ni", "Ni", "Ni", "Ni", "Ni", "Ni", "Ni", "Ni", "Ni", "Ni", "Ni", "Ni", "Ni", "Ni", "Nb", "Nb", "Nb", "Nb", "Ga", "Ga", "N", "N", "Ga", "Ga", "N", "N", "N", "N", "Al", "Al", "N", "N", "Al", "Al", "Ga", "N", "Ga", "Ga", "N", "N", "N", "Ga", "N", "Al", "N", "N", "Al", "Al", "Al", "N", "N", "N", "N", "Ga", "Ga", "N", "Ga", "Ga", "Al", "N", "Al", "N", "Al", "N", "Al", "N", "Ga", "N", "Ga", "N", "Ga", "N", "Ga", "N", "Al", "N", "Al", "N", "Al", "N", "Al", "N", "Ga", "N", "Ga", "N", "Ga", "N", "Ga", "N", "Al", "N", "Al", "N", "Al", "N", "Al", "N", "Ga", "N", "Ga", "N", "Ga", "N", "Ga", "N", "Al", "N", "Al", "N", "Al", "N", "Al", "N", "Ga", "N", "Ga", "N", "Ga", "N", "Ga", "N", "Al", "N", "Al", "N", "Al", "N", "Al", "N", "Ga", "N", "Ga", "N", "Ga", "N", "Ga", "N", "Al", "Al", "Al", "Al", "N", "N", "N", "N", "N", "Ga", "N", "N", "N", "Ga", "Ga", "Ga", "Al", "N", "Al", "Al", "Al", "N", "N", "N", "N", "N", "N", "N", "Ga", "Ga", "Ga", "Ga", "Nb", "Nb", "Nb", "Ni", "Ni", "Ni", "Ni", "Ni", "Ni", "Ni", "Ni", "Ni", "Ni", "Ni", "Ni", "Ni", "Ni", "Ni", "Ni", "Ni", "Ni", "Nb", "Nb", "Nb", "Nb", "Nb", "Nb", "Ni", "Ni", "Ni", "Ni", "Ni", "Ni", "Ni", "Ni", "Ni", "Ni", "Ni", "Ni", "Ni", "Ni", "Ni", "Ni", "Ni", "Ni", "Nb", "Nb", "Nb"], "cartesian_positions_angstrom": [[-1.567, 0.65, -18.197], [-10.012, 3.134, -18.118], [-5.698, 3.135, -18.116], [-1.566, 3.194, -18.052], [-10.02, 0.584, -17.913], [-5.691, 0.584, -17.911], [-7.857, 1.831, -17.27], [-7.858, 4.421, -17.279], [-12.116, 4.444, -17.051], [-3.592, 4.446, -17.041], [-12.122, 1.824, -17.037], [-3.591, 1.823, -17.032], [-1.553, 0.408, -15.985], [-9.804, 1.887, -15.91], [-5.914, 1.887, -15.908], [-9.782, 4.361, -15.895], [-5.937, 4.363, -15.895], [-1.569, 2.81, -15.626], [-7.86, 3.129, -15.039], [-11.584, 3.171, -14.922], [-4.139, 3.173, -14.919], [-7.864, 0.57, -14.612], [-11.159, 0.549, -14.356], [-4.573, 0.548, -14.346], [-1.572, 4.725, -13.966], [-9.58, 2.805, -13.442], [-6.144, 2.809, -13.441], [-9.521, 0.653, -13.196], [-6.207, 0.652, -13.191], [-0.222, 2.554, -13.095], [-2.922, 2.555, -13.094], [-0.079, 0.585, -12.955], [-3.064, 0.587, -12.955], [-9.463, 3.236, -11.503], [-6.264, 3.236, -11.501], [-9.449, 5.127, -11.402], [-6.279, 5.127, -11.398], [-0.013, 3.187, -11.254], [-3.132, 3.188, -11.253], [-12.582, 5.067, -11.197], [-3.144, 5.068, -11.197], [-7.864, 2.566, -10.603], [-7.864, 0.6, -10.511], [-10.972, 2.54, -10.472], [-4.754, 2.54, -10.472], [-10.977, 0.582, -10.412], [-4.749, 0.582, -10.411], [-1.572, 0.564, -10.325], [-1.572, 2.517, -10.342], [-7.864, 3.212, -8.734], [-7.864, 5.115, -8.679], [-10.99, 3.206, -8.64], [-4.736, 3.206, -8.64], [-10.985, 5.101, -8.607], [-4.742, 5.101, -8.606], [-1.572, 5.09, -8.54], [-1.572, 3.202, -8.548], [-6.314, 0.586, -7.724], [-9.413, 0.586, -7.724], [-3.168, 0.577, -7.691], [-6.317, 2.55, -7.749], [-9.41, 2.55, -7.75], [-12.559, 0.577, -7.692], [-3.172, 2.539, -7.703], [-12.554, 2.539, -7.703], [-6.298, 0.01, -5.908], [-6.297, 3.209, -5.921], [-3.152, 0.005, -5.885], [-3.151, 3.211, -5.892], [-12.575, 0.005, -5.886], [-12.576, 3.211, -5.892], [-9.429, 0.01, -5.908], [-9.43, 3.209, -5.921], [-7.864, 2.55, -4.994], [-7.864, 0.584, -4.994], [-4.718, 2.55, -4.994], [-4.718, 0.584, -4.994], [-1.573, 2.55, -4.994], [-1.573, 0.584, -4.994], [-11.009, 2.55, -4.994], [-11.009, 0.584, -4.994], [-4.718, 0.012, -3.178], [-4.718, 3.217, -3.178], [-1.573, 0.012, -3.178], [-1.573, 3.217, -3.178], [-11.009, 0.012, -3.178], [-11.009, 3.217, -3.178], [-7.864, 0.012, -3.178], [-7.864, 3.217, -3.178], [-6.291, 2.55, -2.27], [-6.291, 0.584, -2.27], [-3.145, 2.55, -2.27], [-3.145, 0.584, -2.27], [-12.582, 2.55, -2.27], [-12.582, 0.584, -2.27], [-9.436, 2.55, -2.27], [-9.436, 0.584, -2.27], [-3.145, 0.012, -0.454], [-3.145, 3.217, -0.454], [-12.582, 0.012, -0.454], [-12.582, 3.217, -0.454], [-9.436, 0.012, -0.454], [-9.436, 3.217, -0.454], [-6.291, 0.012, -0.454], [-6.291, 3.217, -0.454], [-4.718, 2.55, 0.454], [-4.718, 0.584, 0.454], [-1.573, 2.55, 0.454], [-1.573, 0.584, 0.454], [-11.009, 2.55, 0.454], [-11.009, 0.584, 0.454], [-7.864, 2.55, 0.454], [-7.864, 0.584, 0.454], [-1.573, 0.012, 2.27], [-1.573, 3.217, 2.27], [-11.009, 0.012, 2.27], [-11.009, 3.217, 2.27], [-7.864, 0.012, 2.27], [-7.864, 3.217, 2.27], [-4.718, 0.012, 2.27], [-4.718, 3.217, 2.27], [-3.145, 2.55, 3.178], [-3.145, 0.584, 3.178], [-12.582, 2.55, 3.178], [-12.582, 0.584, 3.178], [-9.436, 2.55, 3.178], [-9.436, 0.584, 3.178], [-6.291, 2.55, 3.178], [-6.291, 0.584, 3.178], [-12.582, 0.012, 4.994], [-12.582, 3.217, 4.994], [-9.436, 0.012, 4.994], [-9.436, 3.217, 4.994], [-6.291, 0.012, 4.994], [-6.291, 3.217, 4.994], [-3.145, 0.012, 4.994], [-3.145, 3.217, 4.994], [-1.574, 2.556, 5.921], [-1.574, 0.588, 5.913], [-11.007, 2.556, 5.921], [-11.008, 0.588, 5.913], [-7.866, 2.549, 5.893], [-7.868, 0.592, 5.873], [-4.716, 2.549, 5.893], [-4.713, 0.592, 5.873], [-7.874, 5.107, 7.673], [-4.707, 5.108, 7.673], [-11.003, 5.117, 7.742], [-1.578, 5.117, 7.742], [-7.869, 3.218, 7.696], [-4.712, 3.218, 7.696], [-11.001, 3.218, 7.747], [-1.58, 3.218, 7.747], [-6.291, 0.597, 8.506], [-6.291, 2.546, 8.594], [-9.411, 0.593, 8.626], [-3.17, 0.593, 8.626], [-12.582, 0.598, 8.647], [0.0, 2.561, 8.657], [-9.411, 2.557, 8.656], [-3.171, 2.557, 8.656], [-6.291, 5.095, 10.267], [-6.291, 3.235, 10.376], [-9.321, 5.124, 10.448], [-3.26, 5.124, 10.448], [-12.581, 5.138, 10.472], [-12.581, 3.243, 10.476], [-9.367, 3.234, 10.473], [-3.214, 3.234, 10.473], [-10.943, 0.623, 11.286], [-1.638, 0.623, 11.286], [-4.853, 0.616, 11.308], [-7.728, 0.616, 11.308], [-10.98, 2.672, 11.42], [-1.601, 2.672, 11.419], [-4.779, 2.611, 11.491], [-7.802, 2.611, 11.491], [-6.29, 0.518, 13.031], [-10.598, 0.497, 13.283], [-1.983, 0.497, 13.283], [-6.29, 3.063, 13.43], [-10.534, 3.071, 13.646], [-2.047, 3.071, 13.646], [-4.152, 1.826, 14.033], [-8.428, 1.826, 14.033], [-8.419, 4.308, 14.037], [-4.162, 4.308, 14.037], [-12.581, 1.811, 14.185], [-12.581, 4.316, 14.202], [-6.29, 4.391, 15.456], [-6.29, 1.762, 15.464], [-10.483, 1.775, 15.642], [-2.098, 1.775, 15.641], [-10.484, 4.365, 15.647], [-2.096, 4.365, 15.647], [-8.382, 0.527, 16.142], [-4.199, 0.527, 16.142], [-12.581, 0.523, 16.29], [-8.37, 3.079, 16.334], [-4.211, 3.079, 16.334], [-12.581, 3.069, 16.476], [-10.465, 0.524, 17.816], [-2.116, 0.524, 17.816], [-6.291, 0.533, 17.687], [-10.451, 3.071, 17.914], [-2.13, 3.071, 17.913], [-6.29, 3.081, 17.822], [-8.366, 1.817, 18.583], [-12.581, 1.793, 18.646], [-4.215, 1.816, 18.584], [-8.366, 4.336, 18.583], [-12.581, 4.344, 18.644], [-4.216, 4.337, 18.583], [-10.463, 1.797, 20.058], [-2.117, 1.797, 20.058], [-6.291, 1.799, 19.985], [-10.465, 4.34, 20.057], [-2.115, 4.34, 20.056], [-6.291, 4.384, 19.988], [-8.359, 0.529, 20.732], [-12.58, 0.516, 20.797], [-4.222, 0.529, 20.735], [-8.387, 3.078, 20.92], [-12.581, 3.064, 20.91], [-4.194, 3.078, 20.918]]}}, {"contact_face": "(100)", "contact_strains_percent": [4.6, 0.7], "area_angstrom2": 48.1, "formula": "Al27Ga30N57Nb14Ni42", "electron_barrier_eV": 1.97, "hole_barrier_eV": 2.21, "interface_energy_J_per_m2": 1.6, "rough_electron_barrier_at_the_opposite_face_eV": 1.57, "k_mesh": [6, 4, 1], "largest_force_eV_per_angstrom": 0.069, "relaxation_settled": true, "thickest_mixed_layer_angstrom": 0.0, "contact_atoms": 56, "contact_atoms_over_3.6_angstrom_from_the_semiconductors": 40, "structure_from_the_learned_potential": {"lattice_angstrom": [[0.0, 5.098, 0.0], [-9.436, 0.0, 0.0], [-3.076, -0.019, 40.677]], "species": ["Nb", "Nb", "Ni", "Ni", "Ni", "Ni", "Ni", "Ni", "Ni", "Ni", "Ni", "Ni", "Ni", "Ni", "Nb", "Nb", "N", "N", "Ga", "Ga", "Ga", "N", "Al", "N", "Al", "N", "N", "Al", "N", "Ga", "N", "Ga", "N", "Ga", "Al", "N", "N", "Al", "Al", "N", "N", "N", "N", "Ga", "Ga", "Ga", "Al", "N", "Al", "N", "Al", "N", "Ga", "N", "Ga", "N", "Ga", "N", "Al", "N", "Al", "N", "Al", "N", "Ga", "N", "Ga", "N", "Ga", "N", "Al", "N", "Al", "N", "Al", "N", "Ga", "N", "Ga", "N", "Ga", "N", "Al", "N", "Al", "N", "Al", "N", "Ga", "N", "Ga", "N", "Ga", "N", "Al", "N", "Al", "N", "Al", "N", "Ga", "N", "Ga", "N", "Ga", "N", "Al", "Al", "N", "N", "Al", "N", "N", "Ga", "Ga", "N", "N", "Ga", "Al", "N", "N", "Al", "N", "Al", "N", "Ga", "N", "Ga", "N", "Ga", "Nb", "Nb", "Ni", "Ni", "Ni", "Ni", "Ni", "Ni", "Ni", "Ni", "Ni", "Ni", "Ni", "Ni", "Nb", "Nb", "Ni", "Ni", "Ni", "Ni", "Ni", "Ni", "Nb", "Nb", "Ni", "Ni", "Ni", "Ni", "Ni", "Ni", "Nb", "Nb", "Ni", "Ni", "Ni", "Ni", "Ni", "Ni", "Nb", "Nb"], "cartesian_positions_angstrom": [[-7.948, 2.943, -17.022], [-3.247, 2.92, -17.001], [-0.968, 4.215, -17.045], [-0.933, 1.654, -17.03], [-7.8, 0.379, -16.99], [-3.15, 0.37, -16.953], [-5.596, 4.234, -16.922], [-5.579, 1.654, -16.91], [-0.169, 2.974, -15.212], [-4.809, 3.007, -15.02], [-7.246, 1.659, -14.974], [-2.272, 1.581, -14.936], [-7.164, 4.181, -14.87], [-2.371, 4.218, -14.853], [-0.032, 0.336, -14.79], [-4.803, 0.423, -14.514], [-3.184, 0.511, -13.323], [-6.255, 0.555, -13.208], [-3.314, 2.72, -13.221], [-6.195, 2.67, -13.157], [-9.393, 2.555, -13.058], [-9.431, 0.61, -12.936], [-3.124, 5.121, -11.438], [-3.146, 3.211, -11.398], [-6.309, 5.115, -11.379], [-6.303, 3.213, -11.349], [-9.427, 3.204, -11.301], [-9.431, 5.085, -11.229], [-4.706, 0.58, -10.502], [-4.712, 2.536, -10.443], [-1.605, 0.568, -10.432], [-1.594, 2.521, -10.437], [-7.839, 0.57, -10.404], [-7.848, 2.518, -10.399], [-4.712, 5.106, -8.648], [-4.716, 3.21, -8.649], [-1.58, 3.203, -8.641], [-1.591, 5.098, -8.607], [-7.849, 5.097, -8.588], [-7.861, 3.205, -8.614], [-0.006, 0.575, -7.722], [-3.157, 0.581, -7.722], [-6.274, 0.581, -7.72], [-3.15, 2.543, -7.712], [-0.006, 2.54, -7.71], [-6.281, 2.543, -7.707], [-6.285, 0.009, -5.893], [-6.289, 3.213, -5.907], [-3.148, 0.01, -5.894], [-3.146, 3.213, -5.91], [-9.437, 0.008, -5.892], [-9.438, 3.211, -5.909], [-7.864, 2.55, -4.994], [-7.864, 0.584, -4.994], [-4.718, 2.55, -4.994], [-4.718, 0.584, -4.994], [-1.573, 2.55, -4.994], [-1.573, 0.584, -4.994], [-4.718, 0.012, -3.178], [-4.718, 3.217, -3.178], [-1.573, 0.012, -3.178], [-1.573, 3.217, -3.178], [-7.864, 0.012, -3.178], [-7.864, 3.217, -3.178], [-6.291, 2.55, -2.27], [-6.291, 0.584, -2.27], [-3.145, 2.55, -2.27], [-3.145, 0.584, -2.27], [-9.436, 2.55, -2.27], [-9.436, 0.584, -2.27], [-3.145, 0.012, -0.454], [-3.145, 3.217, -0.454], [-9.436, 0.012, -0.454], [-9.436, 3.217, -0.454], [-6.291, 0.012, -0.454], [-6.291, 3.217, -0.454], [-4.718, 2.55, 0.454], [-4.718, 0.584, 0.454], [-1.573, 2.55, 0.454], [-1.573, 0.584, 0.454], [-7.864, 2.55, 0.454], [-7.864, 0.584, 0.454], [-1.573, 0.012, 2.27], [-1.573, 3.217, 2.27], [-7.864, 0.012, 2.27], [-7.864, 3.217, 2.27], [-4.718, 0.012, 2.27], [-4.718, 3.217, 2.27], [-3.145, 2.55, 3.178], [-3.145, 0.584, 3.178], [-9.436, 2.55, 3.178], [-9.436, 0.584, 3.178], [-6.291, 2.55, 3.178], [-6.291, 0.584, 3.178], [-9.436, 0.012, 4.994], [-9.436, 3.217, 4.994], [-6.291, 0.012, 4.994], [-6.291, 3.217, 4.994], [-3.145, 0.012, 4.994], [-3.145, 3.217, 4.994], [-1.57, 2.552, 5.888], [-1.571, 0.589, 5.899], [-7.864, 2.554, 5.905], [-7.864, 0.585, 5.926], [-4.719, 2.551, 5.886], [-4.72, 0.589, 5.898], [-4.726, 5.107, 7.696], [-1.562, 5.108, 7.698], [-4.721, 3.217, 7.706], [-1.568, 3.218, 7.71], [-7.863, 5.109, 7.746], [-7.866, 3.212, 7.739], [-3.146, 0.594, 8.587], [-3.144, 2.55, 8.584], [-6.281, 2.547, 8.617], [-6.269, 0.583, 8.658], [-0.02, 0.584, 8.66], [-0.011, 2.55, 8.631], [-3.143, 5.107, 10.35], [-3.147, 3.231, 10.394], [-6.268, 3.22, 10.434], [-6.233, 5.108, 10.472], [-0.024, 3.222, 10.456], [-0.05, 5.113, 10.475], [-7.858, 0.586, 11.287], [-7.853, 2.612, 11.366], [-1.653, 0.59, 11.424], [-4.687, 2.643, 11.406], [-4.629, 0.583, 11.434], [-1.614, 2.648, 11.438], [-3.102, 0.421, 13.165], [-7.812, 0.376, 13.322], [-5.439, 4.154, 13.424], [-5.436, 1.613, 13.452], [-0.798, 4.142, 13.455], [-0.754, 1.6, 13.468], [-3.124, 2.974, 13.489], [-7.966, 2.963, 13.637], [-3.925, 1.634, 15.426], [-1.54, 0.35, 15.453], [-3.939, 4.214, 15.434], [-6.191, 0.36, 15.453], [-8.715, 1.629, 15.492], [-8.732, 4.208, 15.51], [-6.317, 2.91, 15.462], [-1.626, 2.899, 15.502], [-5.419, 4.216, 17.512], [-0.723, 4.216, 17.551], [-5.414, 1.609, 17.51], [-0.712, 1.598, 17.545], [-3.253, 2.915, 17.524], [-7.976, 2.912, 17.518], [-3.037, 0.365, 17.508], [-7.742, 0.364, 17.526], [-3.98, 1.658, 19.578], [-8.686, 1.662, 19.588], [-3.982, 4.165, 19.579], [-8.688, 4.163, 19.587], [-6.179, 0.365, 19.571], [-1.45, 0.365, 19.59], [-6.377, 2.91, 19.568], [-1.657, 2.911, 19.592], [-5.46, 4.216, 21.612], [-0.679, 4.225, 21.638], [-5.448, 1.6, 21.62], [-0.678, 1.609, 21.641], [-3.27, 2.91, 21.63], [-7.946, 2.916, 21.659], [-3.019, 0.362, 21.638], [-7.75, 0.367, 21.679]]}, "structure_relaxed_in_r2scan": {"lattice_angstrom": [[0.0, 5.098, 0.0], [-9.436, 0.0, 0.0], [-3.013, -0.021, 40.682]], "species": ["Nb", "Nb", "Ni", "Ni", "Ni", "Ni", "Ni", "Ni", "Ni", "Ni", "Ni", "Ni", "Ni", "Ni", "Nb", "Nb", "N", "N", "Ga", "Ga", "Ga", "N", "Al", "N", "Al", "N", "N", "Al", "N", "Ga", "N", "Ga", "N", "Ga", "Al", "N", "N", "Al", "Al", "N", "N", "N", "N", "Ga", "Ga", "Ga", "Al", "N", "Al", "N", "Al", "N", "Ga", "N", "Ga", "N", "Ga", "N", "Al", "N", "Al", "N", "Al", "N", "Ga", "N", "Ga", "N", "Ga", "N", "Al", "N", "Al", "N", "Al", "N", "Ga", "N", "Ga", "N", "Ga", "N", "Al", "N", "Al", "N", "Al", "N", "Ga", "N", "Ga", "N", "Ga", "N", "Al", "N", "Al", "N", "Al", "N", "Ga", "N", "Ga", "N", "Ga", "N", "Al", "Al", "N", "N", "Al", "N", "N", "Ga", "Ga", "N", "N", "Ga", "Al", "N", "N", "Al", "N", "Al", "N", "Ga", "N", "Ga", "N", "Ga", "Nb", "Nb", "Ni", "Ni", "Ni", "Ni", "Ni", "Ni", "Ni", "Ni", "Ni", "Ni", "Ni", "Ni", "Nb", "Nb", "Ni", "Ni", "Ni", "Ni", "Ni", "Ni", "Nb", "Nb", "Ni", "Ni", "Ni", "Ni", "Ni", "Ni", "Nb", "Nb", "Ni", "Ni", "Ni", "Ni", "Ni", "Ni", "Nb", "Nb"], "cartesian_positions_angstrom": [[-7.993, 2.955, -17.023], [-3.304, 2.936, -17.005], [-1.013, 4.245, -17.057], [-0.972, 1.662, -17.043], [-7.843, 0.385, -16.98], [-3.201, 0.382, -16.942], [-5.636, 4.24, -16.901], [-5.613, 1.664, -16.877], [-0.257, 2.991, -15.209], [-4.854, 3.042, -14.98], [-7.305, 1.674, -14.98], [-2.322, 1.581, -14.974], [-7.237, 4.161, -14.898], [-2.438, 4.234, -14.866], [-0.088, 0.337, -14.788], [-4.836, 0.432, -14.516], [-3.194, 0.576, -13.29], [-6.218, 0.614, -13.14], [-3.315, 2.688, -13.222], [-6.224, 2.665, -13.152], [-9.294, 2.577, -13.093], [-9.402, 0.631, -12.942], [-3.12, 5.131, -11.453], [-3.14, 3.224, -11.391], [-6.291, 5.125, -11.36], [-6.289, 3.228, -11.328], [-9.405, 3.211, -11.306], [-9.418, 5.095, -11.252], [-4.691, 0.59, -10.472], [-4.7, 2.545, -10.45], [-1.592, 0.579, -10.431], [-1.578, 2.53, -10.467], [-7.832, 0.583, -10.387], [-7.838, 2.529, -10.402], [-4.703, 5.11, -8.648], [-4.708, 3.213, -8.637], [-1.572, 3.206, -8.645], [-1.584, 5.102, -8.624], [-7.845, 5.102, -8.593], [-7.853, 3.21, -8.601], [-0.002, 0.58, -7.715], [-3.146, 0.585, -7.714], [-6.268, 0.584, -7.711], [-3.139, 2.546, -7.722], [-0.003, 2.543, -7.719], [-6.274, 2.545, -7.711], [-6.285, 0.009, -5.898], [-6.288, 3.212, -5.899], [-3.147, 0.009, -5.902], [-3.145, 3.211, -5.906], [-9.438, 0.008, -5.9], [-9.438, 3.21, -5.904], [-7.864, 2.55, -4.994], [-7.864, 0.584, -4.994], [-4.718, 2.55, -4.994], [-4.718, 0.584, -4.994], [-1.573, 2.55, -4.994], [-1.573, 0.584, -4.994], [-4.718, 0.012, -3.178], [-4.718, 3.217, -3.178], [-1.573, 0.012, -3.178], [-1.573, 3.217, -3.178], [-7.864, 0.012, -3.178], [-7.864, 3.217, -3.178], [-6.291, 2.55, -2.27], [-6.291, 0.584, -2.27], [-3.145, 2.55, -2.27], [-3.145, 0.584, -2.27], [-9.436, 2.55, -2.27], [-9.436, 0.584, -2.27], [-3.145, 0.012, -0.454], [-3.145, 3.217, -0.454], [-9.436, 0.012, -0.454], [-9.436, 3.217, -0.454], [-6.291, 0.012, -0.454], [-6.291, 3.217, -0.454], [-4.718, 2.55, 0.454], [-4.718, 0.584, 0.454], [-1.573, 2.55, 0.454], [-1.573, 0.584, 0.454], [-7.864, 2.55, 0.454], [-7.864, 0.584, 0.454], [-1.573, 0.012, 2.27], [-1.573, 3.217, 2.27], [-7.864, 0.012, 2.27], [-7.864, 3.217, 2.27], [-4.718, 0.012, 2.27], [-4.718, 3.217, 2.27], [-3.145, 2.55, 3.178], [-3.145, 0.584, 3.178], [-9.436, 2.55, 3.178], [-9.436, 0.584, 3.178], [-6.291, 2.55, 3.178], [-6.291, 0.584, 3.178], [-9.436, 0.012, 4.994], [-9.436, 3.217, 4.994], [-6.291, 0.012, 4.994], [-6.291, 3.217, 4.994], [-3.145, 0.012, 4.994], [-3.145, 3.217, 4.994], [-1.57, 2.55, 5.897], [-1.57, 0.589, 5.889], [-7.864, 2.552, 5.916], [-7.863, 0.585, 5.916], [-4.72, 2.548, 5.893], [-4.721, 0.589, 5.887], [-4.729, 5.104, 7.697], [-1.561, 5.106, 7.701], [-4.722, 3.214, 7.696], [-1.567, 3.215, 7.703], [-7.862, 5.108, 7.751], [-7.865, 3.21, 7.734], [-3.149, 0.593, 8.565], [-3.146, 2.548, 8.596], [-6.278, 2.546, 8.631], [-6.271, 0.584, 8.648], [-0.014, 0.585, 8.642], [-0.012, 2.547, 8.645], [-3.142, 5.107, 10.344], [-3.151, 3.231, 10.384], [-6.255, 3.216, 10.432], [-6.228, 5.107, 10.485], [-0.028, 3.22, 10.453], [-0.054, 5.112, 10.479], [-7.859, 0.587, 11.286], [-7.848, 2.619, 11.38], [-1.654, 0.606, 11.343], [-4.678, 2.631, 11.437], [-4.625, 0.584, 11.411], [-1.618, 2.625, 11.454], [-3.075, 0.42, 13.177], [-7.803, 0.401, 13.323], [-5.434, 4.179, 13.439], [-5.454, 1.649, 13.494], [-0.813, 4.164, 13.498], [-0.754, 1.66, 13.541], [-3.105, 2.968, 13.477], [-7.962, 2.984, 13.628], [-3.912, 1.646, 15.436], [-1.522, 0.378, 15.476], [-3.921, 4.229, 15.435], [-6.195, 0.372, 15.46], [-8.682, 1.65, 15.509], [-8.703, 4.241, 15.511], [-6.302, 2.935, 15.486], [-1.606, 2.933, 15.537], [-5.431, 4.229, 17.521], [-0.734, 4.229, 17.562], [-5.43, 1.629, 17.515], [-0.729, 1.625, 17.559], [-3.264, 2.931, 17.522], [-7.985, 2.933, 17.517], [-3.044, 0.38, 17.524], [-7.748, 0.383, 17.54], [-3.986, 1.67, 19.592], [-8.688, 1.672, 19.606], [-3.989, 4.179, 19.594], [-8.687, 4.184, 19.604], [-6.203, 0.378, 19.584], [-1.471, 0.379, 19.606], [-6.396, 2.923, 19.576], [-1.671, 2.924, 19.605], [-5.482, 4.218, 21.622], [-0.698, 4.232, 21.652], [-5.467, 1.619, 21.628], [-0.695, 1.624, 21.66], [-3.269, 2.925, 21.653], [-7.967, 2.928, 21.691], [-3.025, 0.375, 21.646], [-7.755, 0.379, 21.691]]}}], "notes_on_the_results": {"notes": ["in 1 of its 3 cells the two crystals have mixed, so the interface isn't abrupt: the barrier there is that of the mixed layer found, and not of the contact's own crystal and face, and the interface energy includes the heat of that reaction, as far as this thin cell and short search let it go", "the search could add or remove atoms at the chemical potentials given, as if from a reservoir, and the interface energy includes what that gained; had the two crystals been their only source, with pure elements left over or the alloy's proportions shifted, the same cells would give 1.70 J/m², or less if those elements reacted in turn"]}, "run_times": ["structure search with the learned potential PET-MAD, 3 runs (104 to 225 atoms): 731 to 1,034 s each on 16 vCPUs (AMD EPYC, Intel Xeon).", "r²SCAN relaxation in our DFT code, 3 runs (104 to 225 atoms): 130 to 638 s each on 16 vCPUs (AMD EPYC).", "r²SCAN single point in our DFT code (104 atoms): 415 s on 16 vCPUs (AMD EPYC).", "r²SCAN single point in our DFT code, 2 runs (170 to 225 atoms): 261 to 386 s each on 16 vCPUs (AMD EPYC)."]}